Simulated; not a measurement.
{"formula": "Y4PdPt3", "space_group": "Pm", "property": "optical response and colour of a metal", "method": {"name": "r²SCAN", "program": "dft", "known_error": "In our tests on 21 metals, its reflectance near 633 nm missed the measured one by 4 percentage points in the median, but by 19 to 28 in copper, TiN and AuAl₂, and in an earlier test by 38 in VN."}, "notes": ["The spectrum is that of independent particles, without local fields or spin–orbit coupling. The free electrons' damping isn't calculated, but taken as 0.1 eV. The transitions between bands are smeared by 0.1 eV, and their lifetimes, which would smooth peaks and dips, are left out.", "A reflectance is a flat surface's at normal incidence, and the colour is that of its mirror reflection in daylight. They and ε are means over polarisations. The film is free-standing and has that mean ε, and the sunlight is AM1.5G. The sphere is far smaller than the wavelength, and a value for a range is a mean over photon energy.", "The lowest plasmon is taken as the first energy at which ε₁ rises through zero with an ε₂ under 2, or under 5 if that zero is sharp. The strongest peak of energy loss can lie far higher. Over 8 eV ε₁ often grazes zero, so the plasmon can be many eV wide, and another zero could have counted. Its energy hasn't been tested against measurement."], "structure": {"cell": {"a": 5.55, "b": 4.516, "c": 7.055, "beta": 89.92}, "sites": [["Y", "1a", 0, 0, 0], ["Y", "1a", 0.2136, 0, 0.5017], ["Y", "1b", 0.4966, 0.5, 0.8627], ["Y", "1b", 0.7184, 0.5, 0.3706], ["Pd", "1a", 0.5111, 0, 0.1424], ["Pt", "1a", 0.7003, 0, 0.6415], ["Pt", "1b", 0.0103, 0.5, 0.7286], ["Pt", "1b", 0.2083, 0.5, 0.2248]], "relaxed_in": "r²SCAN", "starting_structure": "a calculated one from the Open Quantum Materials Database"}, "values": {"unscreened_plasma_energy_of_free_electrons_eV": 3.73, "least_unscreened_plasma_energy_over_polarisations_eV": 3.05, "polarisation_of_plasmon_and_onset": "in the direction in which the crystal conducts best", "lowest_plasmon_eV": 12.3, "interband_onset_eV": null, "reflectance_percent": {"450 nm": 47, "550 nm": 44, "633 nm": 44, "650 nm": 45}, "permittivity_at_633_nm": {"ε1": 0.99, "ε2": 13}, "interband_ε2": {"0.5 eV": 42, "0.75 eV": 43, "1 eV": 37, "1.25 eV": 25, "1.5 eV": 17, "2 eV": 12, "3 eV": 13, "5 eV": 7.6}, "colour_CIELAB": {"L*": 72, "a*": 1, "b*": -3, "C*": 3}, "sunlight_absorbed_by_an_opaque_piece_percent": 45, "daylight_through_a_10_nm_film_percent": 33, "width_of_hyperbolic_range_eV": 0.0, "absorption_of_a_small_sphere_in_water_um2_per_um3": {"400 to 700 nm": 17, "700 to 1350 nm": 7.0}, "mean_interband_ε2_from_800_to_2500_nm": 33}, "ground_state": {"method": "r²SCAN", "program": "dft", "energy_above_hull_meV_per_atom": 0, "magnetic_order": "none"}, "notes_on_the_results": {"notes": ["The free electrons' plasma energy is 3.73 eV (4.1 along b, 3.9 along c and 3.0 along a). The plasmon is given for light polarised in the direction in which the crystal conducts best. That polarisation's ε₁ first rises through zero at 1.95 eV, but with an ε₂ of 9.5 that is too damped to count as a plasmon. The lowest zero that is sharp, or has little loss, is the plasmon at 12.30 eV.", "For light polarised in the direction in which the crystal conducts best, the ε₂ of the transitions between bands is already over 1 at 0.3 eV, the lowest energy that is looked at, so no onset is given. A clear window, in which it stays under 1 just above the plasmon, is looked for only where the plasmon lies under 5 eV.", "At 633 nm, depending on the polarisation, the reflectance runs from 41 to 50%, a contrast of 9 points.", "The absorption of a small sphere of it in water has no strong, clear peak between 0.5 and 5 eV, but rises to 65 μm² per μm³ by 5 eV. The sphere's plasmon needs ε₁ near −3.5 and a small ε₂.", "From 2.01 eV to 3.29 eV, ε₁ is negative for one polarisation and positive for another, and that is the widest of several such stretches. But to count as hyperbolic it has to be larger in size than ε₂ in both, and no such range is 0.05 eV wide. Within that stretch it comes nearest at 2.84 eV, where ε is −1.6 + 12i at 25° from c and 1.8 + 13i along b."]}, "run_times": {"this_property": ["r²SCAN single point with independent-particle optics (8 atoms, 320 k-points, 91 empty bands): 33 min on 16 vCPUs (AMD EPYC)."]}}